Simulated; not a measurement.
{"property": "core-level binding energies and their shifts (XPS)", "surface": "bare Si(100), with buckled dimers (p(2×2))", "species": "SiMe3(OMe) (methoxytrimethylsilane), after a reaction on the surface. It is split into C3H9OSi (bonded to the surface's Si) and CH3 (bonded to the surface's Si). Within the adsorbate 1 C–O bond opened.", "structure_from": "r²SCAN+rVV10 in our DFT code relaxed it, after a search with a learned potential. That search was for the whole adsorbate and met this product on the way, so other products may lie lower, and the barrier to it wasn't calculated. In that functional it lies at -4.30 eV from the clean slab and the free adsorbate.", "series": ["Core levels of the products of the adsorption of trimethylsilyl compounds, Me3SiX, on bare Si(100), with buckled dimers (p(2×2)), changing the group X", "Core levels of the products of the adsorption of SiMe3(OMe) on Si(100), changing how the surface is ended"], "slab": "The slab was cut from the bulk crystal, with 7 atomic layers and an H-capped back. The lowest 2 layers and their H are held. Here its cell has 57 Si, 28 H, 4 C and O in all, on 1.18 nm², which makes 0.85 of the added species per nm². The p(2×2) buckling stands in for the real face's closely related c(4×2).", "definition": "A binding energy is the energy that takes one electron out of that atom's core shell, with the other electrons relaxed and the nuclei held, as in the main line of an X-ray photoelectron spectrum (XPS). It counts from the clean face's vacuum level, with the substrate's own lines held where they are on the clean face, as spectra are aligned in practice. A measured spectrum counts from the sample's Fermi level, and so lies several eV lower, so it's the distances between the lines here, the substrate's included, that compare with one. A shift is this line less the other, so that a positive one is a higher binding energy. Its initial-state part is the change in the depth of the shell's Kohn–Sham level without a hole, and its final-state part is the rest, which is negative where the hole is better screened. Satellites, multiplets and vibrations are left out.", "method": "Plane-wave PAW DFT in VASP 6.6.1, in r²SCAN, HSE06 and PBEsol, all on that one structure, with a cutoff of 450 eV, real-space projectors, Gaussian smearing of 0.05 eV, a shifted 2×2 mesh, and the Coulomb kernel cut off across the vacuum. The PAW files are Si_GW, H, C and O. Each energy is the difference of two self-consistent total energies, with and without the hole (ΔSCF). The hole is spherical and has no spin, and the rest of the core is frozen. The runs have no spin. The electron leaves the slab. Our own classical correction turns the thin slab, with a hole in every cell, into a thick solid with one hole. It treats the hole as a charge in a layered dielectric (after Komsa and Pasquarello, Phys. Rev. Lett. 110, 095505, 2013), whose permittivity is the slab's own answer to a field in r²SCAN. With a hole the bands' fillings are held, with few or no empty bands, so VASP's warnings of too few bands and of their order are expected. The energy is minimised until a step gains under 3 meV, or for at most 16 steps (twice, if those still gain over 30), in PBEsol from the ground state's orbitals, and then in each other functional from the last one's. That aims at the state which grows out of the ground state, though where the hole pulls an empty level down, electrons can drift into it. HSE06 took one point of that mesh, plus r²SCAN's change from there to the whole mesh. Charges are Bader's, from critic2, and count the hole's own. They're only a rough guide to a shift, since a hole makes its atom's basin swell, and the border between two atoms of one element moves easily. So a species' gain of Bader electrons overstates what the hole draws from the slab, most of all where its atom is bonded to the surface. A bond here is a distance within about 0.4 Å of the sum of two covalent radii. For H that is 0.3 Å, so a line's fragment may be named without an H that bridges to the surface.", "scale": "The calculation gives only differences, so each functional is made to match one measured line of each element, which no shift depends on: Si 2p3/2 at 107.1 eV in SiH4 gas (our estimate from the 107.3 eV that Ozaki et al., 2016 give for Si 2p, which we take for the doublet's centre); O 1s at 539.9 eV in H2O gas (as given by Ozaki et al., 2016); C 1s at 290.84 eV in CH4 gas (as given by Wang and Chong, 2025).", "known_errors": "Our lab check was on bare and ended faces of Si, Ge, diamond and SiC, small organic molecules on Si and Ge, and bare III–V faces. r²SCAN missed 31 measured shifts between two lines of one element in one sample by 0.12 eV on average, or 25% of their mean size (HSE06 by 0.12 eV and PBEsol by 0.14 eV), and by 0.6 at most, and had the right sign in 24 of the 25 of 0.2 eV or more. It missed 6 distances between lines of unlike elements by 0.17 eV on average, or 0.06% (HSE06 by 0.16 eV and PBEsol by 0.24 eV), and by 0.3 at most. In a change of those from one species or surface to another it missed by 0.23 eV, or 25% of the changes' mean size. That met our own marks. It had no case like this one, with such a species on this sort of substrate, so these values' errors may be larger. On the molecules by which we chose the PAW files, r²SCAN's shifts differed on average from those of all-electron PySCF, whose whole core relaxes, by 0.18 eV for Si (7%; 6 molecules; 0.11 eV in the final-state part alone), 0.03 eV for O (2%; 8 molecules; 0.05 eV in the final-state part alone) and 0.05 eV for C (1%; 10 molecules; 0.03 eV in the final-state part alone). In tests on a few insulators and semiconductors, a line moved by 0.03 eV on average and 0.16 at most with the holes twice as far apart, at the same coverage (21 holes, in PBEsol); by 0.03 eV on average and 0.10 at most with a thicker slab (9 holes, in PBEsol); by 0.01 eV on average and 0.08 at most with a finer k-mesh (15 holes, in PBEsol); by 0.03 eV on average and 0.13 at most with a cutoff of 600 eV and exact projectors (9 holes, in r²SCAN). No shift of a surface species from a free molecule was checked against measurements, and such a one also has the error of the face's vacuum level. The lines are for this coverage, and include the field of the species in the other cells. In three PBEsol tests outside metals, a quarter of the coverage moved a line by 0.14 to 0.37 eV, or 14 to 27% of the species' change to the vacuum level. A line also depends on its structure: bonds 0.02 Å shorter moved one molecule's Hf 4f by 0.22 eV.", "substrate": {"about": "Its own lines are of a hole on one atom near the clean slab's middle, which is only 4 Å under its outermost atoms, moved by their initial-state shifts to the mean of that element's atoms there.", "binding_energy_eV": {"Si 2p3/2": {"r²SCAN": 104.24, "HSE06": 104.29, "PBEsol": 104.34}}, "standard_deviation_of_those_atoms'_levels_in_r²SCAN_eV": {"Si": 0.17}, "electronic_permittivity_in_the_slab's_middle_in_r²SCAN": 12.4, "change_of_the_vacuum_level_from_the_clean_face's_in_r²SCAN_eV": -0.61}, "lines": [{"line": "Si 2p3/2", "atom": "Si1", "which_is": "Si in C3H9OSi, bonded to O and 3 C", "atoms_like_it_with_itself": 1, "bond_lengths_ang": {"O": [1.66], "C": [1.86, 1.86, 1.87]}, "height_over_the_clean_face's_outermost_heavy_atom_ang": 2.4, "binding_energy_eV": {"r²SCAN": 105.97, "HSE06": 105.96, "PBEsol": 105.86}, "shifts": [{"from": "the substrate's own line", "eV": {"r²SCAN": 1.72, "HSE06": 1.67, "PBEsol": 1.52}, "initial-state_part_in_r²SCAN_eV": -0.07, "final-state_part_in_r²SCAN_eV": 1.79}, {"from": "free SiMe3(OMe)'s Si bonded to O and 3 C", "eV": {"r²SCAN": -0.35, "HSE06": -0.38, "PBEsol": -0.45}, "initial-state_part_in_r²SCAN_eV": 1.09, "final-state_part_in_r²SCAN_eV": -1.44}], "in_r²SCAN": {"bader_charge_without_and_with_the_hole_e": [2.91, 2.17], "species'_gain_of_bader_electrons_with_the_hole": 0.15, "correction_for_the_hole's_images_already_included_eV": 3.0}}, {"line": "O 1s", "atom": "O2", "which_is": "O in C3H9OSi, bonded to Si, and to Si of the surface", "atoms_like_it_with_itself": 1, "bond_lengths_ang": {"Si": [1.66], "surface Si": [1.63]}, "height_over_the_clean_face's_outermost_heavy_atom_ang": 1.3, "binding_energy_eV": {"r²SCAN": 536.38, "HSE06": 536.28, "PBEsol": 536.36}, "shifts": [{"from": "free SiMe3(OMe)'s O bonded to C and Si", "eV": {"r²SCAN": -1.2, "HSE06": -1.27, "PBEsol": -1.32}, "initial-state_part_in_r²SCAN_eV": 1.02, "final-state_part_in_r²SCAN_eV": -2.22}], "in_r²SCAN": {"bader_charge_without_and_with_the_hole_e": [-1.65, -0.95], "species'_gain_of_bader_electrons_with_the_hole": 0.2, "correction_for_the_hole's_images_already_included_eV": 2.74}}, {"line": "C 1s", "atom": "C3", "which_is": "C in CH3, bonded to 3 H, and to Si of the surface", "atoms_like_it_with_itself": 1, "bond_lengths_ang": {"H": [1.09, 1.09, 1.09], "surface Si": [1.88]}, "height_over_the_clean_face's_outermost_heavy_atom_ang": 1.5, "binding_energy_eV": {"r²SCAN": 288.86, "HSE06": 288.85, "PBEsol": 288.87}, "shifts": [{"from": "free SiMe3(OMe)'s C bonded to 3 H and O", "eV": {"r²SCAN": -3.27, "HSE06": -3.3, "PBEsol": -3.21}, "initial-state_part_in_r²SCAN_eV": -0.85, "final-state_part_in_r²SCAN_eV": -2.42}], "in_r²SCAN": {"bader_charge_without_and_with_the_hole_e": [-0.67, -1.43], "species'_gain_of_bader_electrons_with_the_hole": 0.27, "correction_for_the_hole's_images_already_included_eV": 2.7}}, {"line": "C 1s", "atom": "C4", "which_is": "C in C3H9OSi, bonded to 3 H and Si", "atoms_like_it_with_itself": 3, "bond_lengths_ang": {"H": [1.09, 1.09, 1.09], "Si": [1.86]}, "height_over_the_clean_face's_outermost_heavy_atom_ang": 2.3, "binding_energy_eV": {"r²SCAN": 289.15, "HSE06": 289.16, "PBEsol": 289.12}, "shifts": [{"from": "free SiMe3(OMe)'s C bonded to 3 H and Si", "eV": {"r²SCAN": -0.66, "HSE06": -0.67, "PBEsol": -0.75}, "initial-state_part_in_r²SCAN_eV": 0.84, "final-state_part_in_r²SCAN_eV": -1.5}], "in_r²SCAN": {"bader_charge_without_and_with_the_hole_e": [-0.7, -1.41], "species'_gain_of_bader_electrons_with_the_hole": 0.11, "range_of_the_like_atoms'_initial-state_shifts_from_this_one_eV": [-0.04, 0.09], "correction_for_the_hole's_images_already_included_eV": 2.98}}, {"line": "Si 2p3/2", "atom": "Si5", "which_is": "surface Si bonded to 3 Si, and to O of the species", "atoms_like_it_with_itself": 1, "bond_lengths_ang": {"Si": [2.38, 2.38, 2.41], "species O": [1.63]}, "height_over_the_clean_face's_outermost_heavy_atom_ang": -0.2, "binding_energy_eV": {"r²SCAN": 105.24, "HSE06": 105.3, "PBEsol": 105.22}, "shifts": [{"from": "the substrate's own line", "eV": {"r²SCAN": 0.99, "HSE06": 1.0, "PBEsol": 0.88}, "initial-state_part_in_r²SCAN_eV": 0.64, "final-state_part_in_r²SCAN_eV": 0.35}], "in_r²SCAN": {"bader_charge_without_and_with_the_hole_e": [0.94, -0.17], "correction_for_the_hole's_images_already_included_eV": 2.45}}, {"line": "Si 2p3/2", "atom": "Si6", "which_is": "surface Si bonded to 3 Si, and to C of the species", "atoms_like_it_with_itself": 1, "bond_lengths_ang": {"Si": [2.36, 2.36, 2.41], "species C": [1.88]}, "height_over_the_clean_face's_outermost_heavy_atom_ang": -0.2, "binding_energy_eV": {"r²SCAN": 104.26, "HSE06": 104.3, "PBEsol": 104.34}, "shifts": [{"from": "the substrate's own line", "eV": {"r²SCAN": 0.01, "HSE06": 0.01, "PBEsol": 0.0}, "initial-state_part_in_r²SCAN_eV": -0.24, "final-state_part_in_r²SCAN_eV": 0.25}], "in_r²SCAN": {"bader_charge_without_and_with_the_hole_e": [0.86, -0.67], "correction_for_the_hole's_images_already_included_eV": 2.43}}], "agreement_of_the_functionals": {"shifts_whose_sign_they_agree_on": 6, "shifts_whose_sign_they_disagree_on": 0, "other_shifts_within_0.1_eV_of_zero_in_one_or_more": 1, "their_mean_span": "0.10 eV, or 9% of the shifts' mean size"}, "clean_face's_top_atoms'_binding_energies_in_r²SCAN_eV": ["Si bonded to 3 Si, 0.0 Å deep: 103.74", "Si bonded to 4 Si, 1.5 Å deep: 104.27", "Si bonded to 3 Si, 0.7 Å deep: 104.46"], "structure": {"about": "In Å, with z along the outward normal. The atoms with lines are numbered, and the rest of the species and the slab's nearest atoms follow.", "cell_ang": [[10.872, 0.0, 0.0], [0.0, 10.872, 0.0], [0.0, 0.0, 25.0]], "atoms": ["Si1 0.00 0.00 0.00", "O2 0.39 -1.23 -1.04", "C3 2.89 -3.74 -0.84", "C4 1.33 1.31 -0.07", "Si5 0.75 -1.60 -2.59", "Si6 2.44 -3.30 -2.62", "C -1.63 0.73 -0.55", "H -1.50 1.08 -1.59", "H -1.92 1.59 0.05", "H -2.44 0.00 -0.54", "H 1.18 2.05 0.72", "H 2.32 0.87 0.07", "H 1.32 1.84 -1.02", "C -0.12 -0.76 1.69", "H 0.84 -1.20 1.99", "H -0.87 -1.56 1.71", "H -0.40 -0.02 2.44", "H 2.01 -4.10 -0.31", "H 3.65 -4.53 -0.82", "H 3.28 -2.87 -0.32", "Si 1.42 -5.05 -3.83", "Si 4.19 -2.28 -3.84", "Si -1.09 -2.41 -3.86", "Si 1.57 0.23 -3.88", "Si 7.61 2.39 -3.10", "Si 9.67 3.20 -3.85", "Si 3.64 0.99 -3.12", "Si 6.81 0.34 -3.84", "Si 2.89 -1.07 -5.37", "Si 0.20 -3.75 -5.36"]}, "run_times": ["the ground state of a slab in VASP, in PBEsol and then r²SCAN, with its answer to a field (90 atoms): 477 s on 16 vCPUs (AMD EPYC).", "the ground state of a slab in VASP, in PBEsol and then r²SCAN and then HSE06 (90 atoms): 579 s on 16 vCPUs (AMD EPYC).", "a core hole of a slab in VASP, in PBEsol and then r²SCAN, 6 runs (90 atoms): 207 to 359 s each on 16 vCPUs (AMD EPYC, Intel Xeon).", "a core hole of a slab in VASP, in PBEsol and then r²SCAN and then HSE06, 6 runs (90 atoms): 291 to 417 s each on 16 vCPUs (AMD EPYC, Intel Xeon)."]}